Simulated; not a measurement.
{"formula": "Hf2RhAl3", "space_group": "R-3m", "property": "surface energy and work function", "of": {"face": "(0 1 -1 2)", "terminations": ["half a plane of Hf, with 2 Al at 0.90 Å beneath it as cut", "half a plane of Hf, with RhAl at 0.94 Å beneath it as cut"]}, "method": {"name": "r²SCAN on a slab", "program": "dft", "known_error": "In our r²SCAN tests, work functions were 0.2 eV too low on average and up to 0.7 (37 faces of 16 crystals), and five elements' mean surface energies within 21% of measurement; compounds' are untested."}, "notes": ["The surface stress is rough: in our test on one face of a metal, it went from 0.8 to 1.9 N/m with the mesh and the thickness.", "The cut leaves half of one plane on each side, and a face that ends in a whole plane can have very different values.", "The cut breaks 27.7 Hf–Al (2.99 to 3.08 Å), 9.2 Hf–Rh (3.07 Å), 7.4 Al–Al (2.63 Å), 7.4 Hf–Hf (3.19 to 3.20 Å) and 7.4 Rh–Al (2.58 Å) bonds per nm², for the two new faces together.", "The slab's two sides differ, so its energy and stress are their means, and any pair of numbers is in the order of the terminations.", "The slab is bare and stoichiometric. A learned potential (PET-OMat) chose its cut and starting positions, from which r²SCAN relaxed it, with its middle held. A reconstruction may have been missed, and no other thickness was tried.", "The values leave out spin–orbit coupling."], "values": {"mean_surface_energy_J_per_m2": 2.1, "work_function_eV": [3.88, 3.78], "mean_tensile_surface_stress_averaged_over_directions_N_per_m": 1.4, "outer_atoms_move_out_from_slab_middle_A": [{"Hf": -0.29}, {"Hf": -0.27}]}, "structure": {"cell": {"a": 5.251, "c": 12.546}, "sites": [["Hf", "6c", 0, 0, 0.3724], ["Rh", "3a", 0, 0, 0], ["Al", "9d", 0.5, 0, 0.5]], "relaxed_in": "r²SCAN", "starting_structure": "a calculated one, made by putting other elements into a structure from the Materials Project or the Crystallography Open Database and relaxing it with the learned potential PET-OMat", "slab": {"atoms": 48, "thickness_A": 14.7, "surface_cell": {"a": 7.37, "b": 7.37, "gamma": 89.1}}}, "ground_state": {"method": "r²SCAN", "program": "dft", "energy_above_hull_meV_per_atom": 0, "magnetic_order": "none"}, "notes_on_the_results": {"notes": ["Another cut of this face gives 2.2 J/m², as the mean of its two sides.", "Another cut of this face gives 2.19 J/m²."]}, "run_times": {"this_property": ["The learned potential PET-OMat, first guess at the structure, which DFT may not use (6 atoms): 7 s on 4 vCPUs (Intel Xeon).", "The learned potential PET-OMat, screening and relaxations of candidate slabs, 4 runs (at most 112 atoms): from 30 s (1 face) to 3.5 min (12 faces) on 16 vCPUs, summing to 5.3 min.", "r²SCAN relaxation in a fixed cell, 5 runs (cell with vacuum): from 51 s (24 atoms, 49 k-points, 5 steps) to 3.3 min (48 atoms, 25 k-points, 6 steps) on 16 vCPUs (Intel Xeon), summing to 7.7 min.", "r²SCAN single point, 7 runs: from 32 s (24 atoms, 121 k-points, cell with vacuum) to 3.1 min (48 atoms, 64 k-points, cell with vacuum) on 16 vCPUs, summing to 9.2 min.", "r²SCAN single point, 3 runs (6 atoms): from 58 s (1,936 k-points) to 1.9 min (2,178 k-points) on 4 vCPUs (Intel Xeon), summing to 3.9 min.", "Together these used 6.2 vCPU-hours.", "These runs were for 5 cuts of its faces together."]}}